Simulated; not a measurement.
{"formula": "In2Te2S", "space_group": "Imm2", "property": "infrared spectrum", "method": {"name": "r²SCAN+rVV10, from the harmonic vibrations at Γ and the Born charges, with the response to a field in r²SCAN", "program": "dft", "known_error": "In our tests of r²SCAN on 200 measured infrared and Raman lines of 41 crystals, half of the frequencies were within 1.6% and nine in ten within 7%, soft ones worst, but no intensity was compared with a measurement."}, "notes": ["By symmetry, the optical modes are 2A2, seen in Raman spectra alone; and 4A1 + 2B1 + 4B2, seen in both Raman and infrared spectra.", "Only a few kinds of bond are examined in naming a mode's motion, so it may also stretch others.", "The lines are at their harmonic, transverse frequencies. Stability away from Γ wasn't calculated. Intensities are areas, averaged over directions and for a mole of the formula as it's written. A relative one has the largest as 100, and is null where symmetry forbids the line. Brackets give the direction of the field that is absorbed. Only the main shares of the kinetic energy are given.", "The values leave out spin–orbit coupling.", "The remaining notes are on the crystal's structure and ground state.", "The gap in r²SCAN+rVV10 is typically 20 to 30% too narrow, by our tests.", "With spin–orbit coupling a gap in r²SCAN+rVV10 is usually too narrow, so it needn't be nearer the real one than the gap without."], "values": {"infrared_active_lines": 10, "strongest_line_cm-1": 333, "its_intensity_km_per_mol": 473, "total_intensity_km_per_mol": 1128, "highest_polar_longitudinal_frequency_cm-1": 359, "lines": [{"frequency_cm-1": 47, "symmetry": "A2", "relative_intensity": null, "raman_active": true, "kinetic_energy": "In 61%, Te 39%", "motion": "turns In₂S groups"}, {"frequency_cm-1": 63, "symmetry": "B1 (∥ a)", "relative_intensity": 16, "raman_active": true, "kinetic_energy": "S 92%", "motion": "turns In₂S groups"}, {"frequency_cm-1": 65, "symmetry": "B2 (∥ b)", "relative_intensity": 0, "raman_active": true, "kinetic_energy": "Te 48%, In 48%"}, {"frequency_cm-1": 87, "symmetry": "A1 (∥ c)", "relative_intensity": 4, "raman_active": true, "kinetic_energy": "Te 54%, In 44%"}, {"frequency_cm-1": 125, "symmetry": "A1 (∥ c)", "relative_intensity": 0, "raman_active": true, "kinetic_energy": "Te 43%, In 42%, S 15%"}, {"frequency_cm-1": 141, "symmetry": "B1 (∥ a)", "relative_intensity": 45, "raman_active": true, "kinetic_energy": "Te 50%, In 49%", "motion": "stretches In–Te"}, {"frequency_cm-1": 145, "symmetry": "A2", "relative_intensity": null, "raman_active": true, "kinetic_energy": "Te 61%, In 39%", "motion": "stretches In–Te"}, {"frequency_cm-1": 149, "symmetry": "B2 (∥ b)", "relative_intensity": 4, "raman_active": true, "kinetic_energy": "Te 68%, In 28%", "motion": "stretches In–Te"}, {"frequency_cm-1": 163, "symmetry": "B2 (∥ b)", "relative_intensity": 12, "raman_active": true, "kinetic_energy": "In 66%, Te 34%", "motion": "stretches In–Te"}, {"frequency_cm-1": 164, "symmetry": "A1 (∥ c)", "relative_intensity": 29, "raman_active": true, "kinetic_energy": "Te 53%, In 47%", "motion": "stretches In–Te"}, {"frequency_cm-1": 306, "symmetry": "A1 (∥ c)", "relative_intensity": 29, "raman_active": true, "kinetic_energy": "S 75%, In 24%", "motion": "stretches In–S symmetrically"}, {"frequency_cm-1": 333, "symmetry": "B2 (∥ b)", "relative_intensity": 100, "raman_active": true, "kinetic_energy": "S 85%", "motion": "stretches In–S antisymmetrically"}]}, "structure": {"cell": {"a": 4.362, "b": 12.73, "c": 5.889}, "sites": [["In", "4d", 0, 0.1507, 0], ["Te", "4d", 0, 0.3532, 0.1906], ["S", "2a", 0, 0, 0.2505]], "relaxed_in": "r²SCAN+rVV10", "starting_structure": "a calculated one, made by putting other elements into a structure from the Materials Project or the Crystallography Open Database and relaxing it with the learned potential PET-OMat"}, "ground_state": {"method": "r²SCAN+rVV10", "program": "dft", "energy_above_hull_meV_per_atom": 45, "magnetic_order": "none"}, "notes_on_the_results": {"notes": ["The Born charges, as means over directions and each element's atoms, are 2.83 for In, −1.71 for Te and −2.25 for S. A line's dipole needn't follow from the mean Born charges, since their principal values run from −2.41 to −0.70 for Te and from −3.49 to −1.20 for S."]}, "run_times": {"this_property": ["r²SCAN+rVV10 finite-difference Γ-point phonons with their ground state (5 atoms, 144 k-points): 34 s on 16 vCPUs (AMD EPYC).", "r²SCAN DFPT permittivity and Born charges with their ground state (5 atoms, 144 k-points, 576-point k-mesh for the density and further k-points of its own for the field's response): 40 s on 16 vCPUs (AMD EPYC).", "Together these used 20 vCPU-minutes."]}}